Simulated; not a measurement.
{"formula": "Pt2NbGe", "space_group": "Pmma", "property": "optical response and colour of a metal", "method": {"name": "r²SCAN", "program": "dft", "known_error": "In our tests on 21 metals, its reflectance near 633 nm missed the measured one by 4 percentage points in the median, but by 19 to 28 in copper, TiN and AuAl₂, and in an earlier test by 38 in VN."}, "notes": ["The spectrum is that of independent particles, without local fields or spin–orbit coupling. The free electrons' damping isn't calculated, but taken as 0.1 eV. The transitions between bands are smeared by 0.1 eV, and their lifetimes, which would smooth peaks and dips, are left out.", "A reflectance is a flat surface's at normal incidence, and the colour is that of its mirror reflection in daylight. They and ε are means over polarisations. The film is free-standing and has that mean ε, and the sunlight is AM1.5G. The sphere is far smaller than the wavelength, and a value for a range is a mean over photon energy.", "The lowest plasmon is taken as the first energy at which ε₁ rises through zero with an ε₂ under 2, or under 5 if that zero is sharp. The strongest peak of energy loss can lie far higher. Over 8 eV ε₁ often grazes zero, so the plasmon can be many eV wide, and another zero could have counted. Its energy hasn't been tested against measurement."], "values": {"unscreened_plasma_energy_of_free_electrons_eV": 4.41, "least_unscreened_plasma_energy_over_polarisations_eV": 3.47, "polarisation_of_plasmon_and_onset": "along b", "lowest_plasmon_eV": 12.8, "interband_onset_eV": null, "reflectance_percent": {"450 nm": 53, "550 nm": 55, "633 nm": 61, "650 nm": 61}, "permittivity_at_633_nm": {"ε1": -2.1, "ε2": 27}, "interband_ε2": {"0.5 eV": 55, "0.75 eV": 51, "1 eV": 45, "1.25 eV": 36, "1.5 eV": 29, "2 eV": 25, "3 eV": 20, "5 eV": 14}, "plasmonic_quality_−ε1/ε2_at_633_nm": 0.08, "colour_CIELAB": {"L*": 79, "a*": 4, "b*": 3, "C*": 5}, "sunlight_absorbed_by_an_opaque_piece_percent": 40, "daylight_through_a_10_nm_film_percent": 21, "width_of_hyperbolic_range_eV": 0.0, "absorption_of_a_small_sphere_in_water_um2_per_um3": {"400 to 700 nm": 11, "700 to 1350 nm": 4.0}, "mean_interband_ε2_from_800_to_2500_nm": 43}, "structure": {"cell": {"a": 7.299, "b": 2.882, "c": 6.31}, "sites": [["Pt", "4i", 0.0587, 0, 0.2227], ["Nb", "2f", 0.25, 0.5, 0.9202], ["Ge", "2e", 0.25, 0, 0.553]], "relaxed_in": "r²SCAN", "starting_structure": "a calculated one from the Alexandria database"}, "ground_state": {"method": "r²SCAN", "program": "dft", "energy_above_hull_meV_per_atom": 58, "magnetic_order": "none"}, "notes_on_the_results": {"notes": ["The free electrons' plasma energy is 4.41 eV (3.5 along a, 5.1 along b and 4.5 along c). The plasmon is given for light polarised along b, where the crystal conducts best. That polarisation's ε₁ first rises through zero at 3.91 eV, but with an ε₂ of 12 that is too damped to count as a plasmon. The lowest zero that is sharp, or has little loss, is the plasmon at 12.80 eV.", "For light polarised along b, the ε₂ of the transitions between bands is already over 1 at 0.3 eV, the lowest energy that is looked at, so no onset is given. A clear window, in which it stays under 1 just above the plasmon, is looked for only where the plasmon lies under 5 eV.", "At 633 nm, by axis, ε is 4.2 + 21i along a, −15 + 25i along b and 5.1 + 34i along c. Depending on the polarisation, it reflects 52% along a, 70% along b and 60% along c, a contrast of 19 points by the unrounded values.", "The absorption of a small sphere of it in water has no strong, clear peak between 0.5 and 5 eV, but rises to 41 μm² per μm³ by 5 eV. The sphere's plasmon needs ε₁ near −3.5 and a small ε₂.", "From 0.48 eV to 4.80 eV, ε₁ is negative for one polarisation and positive for another. But to count as hyperbolic it has to be larger in size than ε₂ in both, and no such range is 0.05 eV wide. Within that stretch it comes nearest at 2.28 eV, where ε is 6.7 + 16i along a, −6.8 + 16i along b and 1.7 + 28i along c."]}, "run_times": {"this_property": ["r²SCAN single point with independent-particle optics (8 atoms, 440 k-points, 220-point k-mesh for the optics, 134 bands, k·p interpolation between the k-points): 93 s on 4 vCPUs (AMD EPYC)."]}}